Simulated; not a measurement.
{"property": "capture of carriers at a defect's level", "host": "wurtzite AlN", "formula": "AlN", "space_group": "P6_3mc", "defect": "C on a site of N next to C on a site of N", "symbol": "C_N–C_N", "level": "(+3/+2)", "method": "Every value is calculated by DFT, and not measured, in our plane-wave PAW DFT code. Each is under its method's name: the screened hybrid HSE06; DD-r²SCAN, which is r²SCAN with a share of 1/ε∞ = 0.236 of unscreened exact exchange; the middle-range hybrid HISS; or plain r²SCAN, whose gap is too narrow. The cell has 160 sites, on r²SCAN's lattice, with one mean-value k-point and smooth cutoffs centred on 480 eV (HSE06 and HISS) and 510 eV (DD-r²SCAN and r²SCAN). Each charge's start came from a search of many sites, shapes and spins in r²SCAN and HSE06, on an earlier build. HSE06 relaxed those starts. To find two states that a downhill path joins, one charge's structure is then given the other charge and relaxed. Each method relaxed both states at those spins, and followed each along the line through the minima, with closed shells kept unpolarised. Lower electronic states were searched for at both minima's structures, and not at the other points. The points take a looser SCF tolerance than the default, which moved a test's energy by under 0.2 meV. Where the carrier leaves its orbital on the defect, the difference of the two curves is extended as a straight line. Levels have Kumagai and Oba's correction (Phys. Rev. B 89, 195205), and count from that method's own band edges. The ions beyond the cell are added, as a second vibration that a point charge displaces, to the relaxation energies, Huang–Rhys factors, light, barriers and cross-sections. Cross-sections follow Alkauskas, Yan and Van de Walle (Phys. Rev. B 90, 075202), on each method's anharmonic curves. All take HSE06's electron–phonon coupling with the bands within 26 meV of the edge, uncorrected for the cell's charge, and a point charge's Sommerfeld factor at HSE06's harmonic mean mass. That analysis is by our own code. There is no spin–orbit coupling, dispersion term, vibrational entropy or narrowing of the gap by vibrations.", "lab_check": {"result": "This kind missed most of the marks that were set before it was compared with measurements. Only its levels passed. The figures are HSE06's, mostly for Si, Ge and GaN, and no gate oxide or silicon nitride was checked.", "levels": "Passed in HSE06 and DD-r²SCAN, and missed in the other two. 55 of 57 were found, and missed by 0.13 eV on average (10% of the gap), and by up to 0.67. DD-r²SCAN's missed by 0.13, HISS's by 0.18 and r²SCAN's by 0.28. Differences within a host missed by 0.14 eV, which is 90% of their mean size, though those over 0.2 eV had the right sign in 93% of pairs. The only three in oxides (Ga₂O₃ and ZnO) were all about 0.4 eV too shallow (34 to 71% of their depth). HSE06's gaps of GaN and AlN are 8% too narrow, and the other hybrids' 5 to 16% too wide. Oxides' gaps may be further off.", "relaxation_energies": "Missed. 20 were too large by 0.17 eV on average (53% of the measured mean), as an offset and not a factor, and the other hybrids' were larger still. In GaN about 0.07 eV of that comes from how the measured ones are defined. Changes within a host were good to 28%, and those over 0.1 eV had the right sign in 96% of pairs. Ten phonon energies were 37% too low, largely as they leave out the ions beyond the cell.", "light": "Missed. All 16 energies were too low, by 0.45 eV on average (17%; DD-r²SCAN's missed by 12% and HISS's by 11%) and by up to 1.3 in ZnO, though changes over 0.2 eV within a host all had the right sign. Ten widths in GaN were within 11% on average, but their order was unreliable.", "cross_sections": "Missed badly. 30 of 44 got a value. The 16 that release under three times their relaxation energy were off by a median factor of 10, and by up to 10⁵. The other 14 were off by a median factor of about 6,000, and by up to 10¹⁰ or more, nearly all too low, as were all 7 at attractive centres.", "barriers": "Missed. The cross-sections' own had a value for only 11, which missed by 0.02 eV on average, or as much as their size. Of the 16 classical barriers on the curves, 8 were under 0.1 eV, and the rest were 0.12 to 2.3 eV. So a high barrier or a small cross-section here doesn't show that the real capture is slow."}, "known_error": "A random sample, of 69 levels of 25 defects, was repeated in HSE06 in a cell about twice as large, at one k-point. In gaps over 2 eV the levels moved by 0.3% of the gap on average, the relaxation energies by 1.5% of their mean and the barriers by 5% of theirs. In narrower gaps those were 1.3%, 7% and 27%, the last mostly in a few cases. Cross-sections typically moved under twofold, but at worst by over 10⁵ (in Ge). By the later, fuller set of those repeats, about one in nine distances between the minima, and one in seven Huang–Rhys factors, moved by 10% or more. Searching 26 crossings in all coordinates changed their barriers by about 20% of their mean, and lowered 5 by over 0.1 eV. In a small cell, VASP's HSE06 repeated 172 sums of the two relaxation energies to 0.3% of their mean in the wider gaps, and to 0.5% in the narrower. In one more it ended in another electronic state, and was 55% higher. A barrier that rests on an extended curve is rough. Searching 61 defects again, with three times the random moves, found a lower state at 7 of their 183 stable charges (4%).", "definitions": "Q is the mass-weighted distance along the straight line from the higher charge's minimum (x = 0) to the lower's (x = 1). A charge's relaxation energy is its energy at the other's structure above its own minimum. Its phonon energy is from the cell's curvature along Q about that minimum, and its Huang–Rhys factor counts the phonons in its relaxation. A barrier on the curves is the least classical energy at which the two states meet, with the carrier at its band's edge. Tunnelling or a crossing off the line can make a real activation energy far lower, and a repulsive centre's field adds to it. Marcus's is (released − λ)²/4λ, for the mean relaxation energy λ, where the two are within twofold. A capture is inverted if it releases more than the final charge's relaxation energy. Light's energies are vertical ones, between the level and that band's edge. They're given where they lie in the gap and both charges keep the carrier on the defect, and don't show that it glows. A width is at half height, for a Gaussian. It takes one vibration along the line for all those in the cell, and so is narrower than they would give wherever soft and stiff ones both take part. A cross-section is for direct capture by many phonons alone, into one final structure, and is the coefficient over √(3kT/m), with the density-of-states mass. It leaves out capture through excited or hydrogen-like states, other vibrations, Auger capture and light, so a real one can be far larger. The carrier is taken to be in its band, though many oxides trap holes by themselves. A host's atom between the sites, with an empty site beside it, has sometimes just swung aside by about 1 Å, with its bonds whole. A small v is a vacancy.", "notes_with_values_in_HSE06_unless_they_name_another_method": ["Some of these results are doubtful; see the notes after them."], "band_gap_eV": {"HSE06": 5.59, "DD-r²SCAN": 6.65, "HISS": 6.62, "r²SCAN": 4.91}, "level_above_valence_band_eV": {"HSE06": 0.59, "DD-r²SCAN": 1.16, "HISS": 1.09, "r²SCAN": 0.11}, "distance_between_the_minima_u½Å": {"HSE06": 2.63, "DD-r²SCAN": 2.57, "HISS": 2.56, "r²SCAN": 2.63}, "longest_move_of_an_atom_Å": {"HSE06": 0.35, "DD-r²SCAN": 0.34, "HISS": 0.34, "r²SCAN": 0.35}, "part_of_each_relaxation_energy_from_ions_beyond_the_cell_eV": 0.2, "states": [{"charge": 3, "net_spin_μB": 1, "structure_in_HSE06": "One C lies on a 4-fold site of N, with 1 C at 1.25 Å and 4 Al at 2.03 to 2.27 Å. One C lies between the sites, with 1 C at 1.25 Å, 4 Al at 2.01 to 2.26 Å and 2 N at 2.54 Å. A 4-fold site of N is empty, 3.18 Å from the C and 2.09 Å from the C. Those two atoms are 1.25 Å apart.", "relaxation_energy_eV": {"HSE06": 1.03, "DD-r²SCAN": 1.09, "HISS": 1.15, "r²SCAN": 0.96}, "phonon_energy_meV": {"HSE06": 28, "DD-r²SCAN": 29, "HISS": 31, "r²SCAN": 26}, "Huang_Rhys_factor": {"HSE06": 32.0, "DD-r²SCAN": 32.0, "HISS": 33.0, "r²SCAN": 31.0}}, {"charge": 2, "net_spin_μB": 0, "structure_in_HSE06": "One C lies 0.32 Å from a 4-fold site of N, with 1 C at 1.24 Å and 4 Al at 1.97 to 2.42 Å. One C lies 0.92 Å from a 4-fold site of N, with 1 C at 1.24 Å, 4 Al at 2.02 to 2.15 Å and 2 N at 2.58 Å. A 4-fold site of N is empty, 3.33 Å from the C and 2.28 Å from the C. Those two atoms are 1.24 Å apart.", "relaxation_energy_eV": {"HSE06": 1.12, "DD-r²SCAN": 1.14, "HISS": 1.2, "r²SCAN": 1.05}, "phonon_energy_meV": {"HSE06": 40, "DD-r²SCAN": 41, "HISS": 42, "r²SCAN": 39}, "Huang_Rhys_factor": {"HSE06": 25.0, "DD-r²SCAN": 25.0, "HISS": 26.0, "r²SCAN": 24.0}}], "electron_capture": {"reaction": "C_N–C_N(+3) + e⁻ → C_N–C_N(+2)", "centre": "attractive", "energy_released_eV": {"HSE06": 5.01, "DD-r²SCAN": 5.49, "HISS": 5.52, "r²SCAN": 4.79}, "barrier_rests_on_an_extended_curve_in": "HSE06, DD-r²SCAN, HISS and r²SCAN", "barrier_on_the_curves_eV": {"HSE06": "over 2.5", "DD-r²SCAN": "over 2.5", "HISS": "over 2.5", "r²SCAN": "over 2.5"}, "Marcus's_barrier_eV": {"HSE06": "over 2.5", "DD-r²SCAN": "over 2.5", "HISS": "over 2.5", "r²SCAN": "over 2.5"}, "emitted_light_eV": {"HSE06": 3.88, "DD-r²SCAN": 4.34, "HISS": 4.32, "r²SCAN": 3.74}, "its_width_at_0_K_eV": {"HSE06": 0.51, "DD-r²SCAN": 0.52, "HISS": 0.53, "r²SCAN": 0.49}, "absorbed_light_that_frees_the_carrier_eV": {"DD-r²SCAN": 6.58}, "doubts_on_the_cross_section": "In HSE06 the capture releases over three times its relaxation energy, where one vibration gives far too little, and other routes usually take over. An attractive centre often captures much faster through its hydrogen-like states.", "direct_multiphonon_cross_section_at_300_K_cm²": {"HSE06": "under 1e-24", "DD-r²SCAN": "under 1e-24", "HISS": "under 1e-24", "r²SCAN": "under 1e-24"}, "in_HSE06": {"coupling_eV_per_u½Å": 0.082, "coupling_taken_at": "C_N–C_N(+2)", "Sommerfeld_factor_at_300_K": 33.0}}, "hole_capture": {"reaction": "C_N–C_N(+2) + h⁺ → C_N–C_N(+3)", "centre": "repulsive", "energy_released_eV": {"HSE06": 0.59, "DD-r²SCAN": 1.16, "HISS": 1.09, "r²SCAN": 0.11}, "barrier_on_the_curves_eV": {"HSE06": 0.05, "DD-r²SCAN": 0.0, "HISS": 0.0}, "Marcus's_barrier_eV": {"HSE06": 0.06, "DD-r²SCAN": 0.0, "HISS": 0.0, "r²SCAN": 0.2}, "emitted_light_eV": {"DD-r²SCAN": 0.07}, "absorbed_light_that_frees_the_carrier_eV": {"HSE06": 1.71, "DD-r²SCAN": 2.31, "HISS": 2.3, "r²SCAN": 1.16}, "doubts_on_the_cross_section": "With the coupling at C_N–C_N(+2) instead, HSE06 gives 2.8e-23 cm². A point charge overstates the repulsion of so heavy or weakly screened a carrier.", "direct_multiphonon_cross_section_at_300_K_cm²": {"HSE06": 4.2e-22, "DD-r²SCAN": 2.5e-21, "HISS": 2.4e-21, "r²SCAN": 1.1e-24}, "its_range_among_the_hybrids_in_decades": 0.8, "in_HSE06": {"coupling_eV_per_u½Å": 0.0059, "coupling_taken_at": "C_N–C_N(+3)", "Sommerfeld_factor_at_300_K": 4.3e-06, "coefficient_at_300_K_cm³_per_s": 3.9e-15, "cross_section_cm²": {"150 K": 7e-24, "450 K": 2.9e-21}, "its_activation_energy_near_300_K_eV": 0.14}}, "agreement_between_methods": {"the_level_lies": {"in the gap's lower half": "HSE06, DD-r²SCAN, HISS and r²SCAN"}, "the_lower_barrier_on_the_curves_is": {"the hole's": "HSE06, DD-r²SCAN, HISS and r²SCAN"}, "the_electron's_capture_is": {"inverted": "HSE06, DD-r²SCAN, HISS and r²SCAN"}, "the_hole's_capture_is": {"not inverted": "HSE06, HISS and r²SCAN", "inverted": "DD-r²SCAN"}, "range_of_λ_among_the_hybrids_as_percent_of_its_mean": 9}, "atoms_in_HSE06": {"orbital_that_takes_the_carrier": "By Löwdin's projections at x = 0.5 and one k-point, which can make like atoms differ, it has 17% on Al1 (mostly p), 15% on Al4 (mostly p), 15% on Al5 (mostly p) and 7% on C2 (mostly s), and 3% on the half of the atoms that is furthest from the defect.", "bonds_and_near_distances_that_change_most_Å_from_+3_to_+2": ["Al1–C1 2.222 → 2.424", "Al7–C2 2.257 → 2.153", "Al6–C2 2.252 → 2.152", "Al2–C1 2.027 → 1.967", "Al3–C2 2.072 → 2.125", "Al1–N1 1.783 → 1.834"], "columns": "atom | place at x = 0, in Å from the defect's middle | move to x = 1, in Å | moments at x = 0 and 1, in μB | Bader charges likewise", "nearest_atoms": ["C1 | 0.58 0.33 -1.29 | 0.02 0.01 -0.16 | 0.03 0.00 | -0.92 -0.82", "C2 | 0.38 0.22 -0.06 | 0.10 0.06 -0.16 | 0.08 0.00 | -1.12 -1.17", "Al1 | -1.27 -0.74 -0.69 | 0.00 0.00 0.35 | 0.14 0.00 | 2.23 1.50", "Al2 | 0.61 0.35 -3.32 | 0.00 0.00 -0.10 | 0.00 0.00 | 2.48 2.49", "Al3 | 0.84 0.49 1.94 | -0.11 -0.06 -0.06 | 0.06 0.00 | 2.46 2.42", "Al4 | -2.70 0.44 2.01 | 0.11 -0.08 -0.04 | 0.16 0.00 | 2.22 2.21", "Al5 | -0.97 -2.57 2.01 | -0.01 0.14 -0.04 | 0.15 0.00 | 2.23 2.21", "Al6 | 2.40 -0.70 -0.44 | -0.01 0.01 0.01 | 0.00 0.00 | 2.47 2.47", "Al7 | 0.60 2.44 -0.43 | 0.00 -0.02 0.01 | 0.00 0.00 | 2.47 2.47", "N1 | -0.98 -2.44 -1.16 | 0.00 0.06 0.04 | 0.02 0.00 | -2.48 -2.48"]}, "curves_in_HSE06": {"columns": "x | Q in u½Å | the cell's energy in eV above its own minimum, of C_N–C_N(+3) | of C_N–C_N(+2). Brackets mark a point that the curve leaves out, as one charge's electrons are changing their state there or before it, and a dash one that wasn't obtained.", "points": ["-2.42 | -6.37 | 2.707 | –", "-1.92 | -5.06 | 1.545 | (4.520)", "-1.10 | -2.89 | 0.519 | 2.733", "-0.44 | -1.17 | 0.106 | 1.619", "0.00 | 0.00 | 0.000 | 0.923", "0.25 | 0.66 | 0.042 | 0.571", "0.50 | 1.31 | 0.183 | 0.277", "0.75 | 1.97 | 0.440 | 0.075", "1.00 | 2.63 | 0.828 | 0.000", "1.35 | 3.55 | 1.601 | 0.173", "1.64 | 4.31 | (2.245) | 0.625", "1.93 | 5.08 | – | 1.423", "2.23 | 5.86 | – | 2.624"]}, "host_crystal": {"primitive_cell_Å": ["3.1071 0.0000 0.0000", "-1.5536 2.6908 0.0000", "0.0000 0.0000 4.9789"], "supercell_matrix": [[-4, 0, 0], [1, -2, 2], [2, 5, 0]], "nearest_image_Å": 12.4, "means_over_directions_in_r²SCAN": {"optical_permittivity": 4.24, "static_permittivity": 8.23, "mean_longitudinal_optical_phonon_meV": 113}, "masses_of_one_band_and_valley_in_HSE06": {"electron": {"density_of_states": 0.3, "harmonic_mean": 0.3}, "hole": {"density_of_states": 1.6, "harmonic_mean": 0.64}}}, "notes_on_the_results": {"notes_with_values_in_HSE06_unless_they_name_another_method": ["This C_N–C_N(+3) lies 0.46 eV above the lowest that was found at that charge, and so is metastable. The level between the two charges' lowest states is at 1.04 eV from the valence band's edge.", "In C_N–C_N(+3), C has left its site.", "In the search for starts C_N–C_N(+2) had another spin within 0.1 eV, so its spin is undecided.", "In r²SCAN the search's lowest C_N–C_N(+2) had a net spin of 2 μB, but that method's values here are at HSE06's spin."]}, "run_times": ["HSE06 relaxation and search for lower electronic states in our DFT code, 4 runs (160 atoms): 18 to 27 s each on one H100.", "HSE06 in our DFT code: both charges' relaxations, the points of both curves, and the searches for lower electronic states (160 atoms): 113 s on one H100.", "HSE06 relaxation of the perfect supercell, and band edges in the primitive cell, in our DFT code (160 atoms): 16 s on one H200.", "HSE06 electron–phonon couplings with the band edges in our DFT code (160 atoms): 74 s on one H100.", "DD-r²SCAN in our DFT code: both charges' relaxations, the points of both curves, and the searches for lower electronic states (160 atoms): 151 s on one H100.", "DD-r²SCAN relaxation of the perfect supercell, and band edges in the primitive cell, in our DFT code (160 atoms): 17 s on one H200.", "HISS in our DFT code: both charges' relaxations, the points of both curves, and the searches for lower electronic states (160 atoms): 208 s on one H100.", "HISS relaxation of the perfect supercell, and band edges in the primitive cell, in our DFT code (160 atoms): 34 s on one H200.", "r²SCAN in our DFT code: both charges' relaxations, the points of both curves, and the searches for lower electronic states (160 atoms): 410 s on 32 vCPUs (AMD EPYC 9755).", "r²SCAN relaxation of the perfect supercell, and band edges in the primitive cell, in our DFT code (160 atoms): 12 s on one H200."]}